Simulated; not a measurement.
{"formula": "Ba8IrPt2Ag", "space_group": "P2/m", "property": "electric field gradients and quadrupole couplings", "method": {"name": "r²SCAN", "program": "dft", "known_error": "These runs use's own PAW data, which differ from the ground state's."}, "notes": ["The gradients are for atoms at rest. Vzz is the tensor's principal value of largest size. A coupling is the size of eQVzz/h, for the isotope's tabulated quadrupole moment Q (Stone, IAEA, INDC(NDS)-0833, 2021). A site's number counts its element's sites in the structure's order.", "Spin–orbit coupling is left out, which can move the gradients at and beside Ir and Pt. In our tests it moved some heavy elements' by next to nothing, and Bi's in Bi₂Se₃ by over half.", "At Ba1, Ba2, Ba3, Pt and Ag, a coarser mesh of k-points may change the gradient by up to a quarter, or by 0.04 × 10²¹ V/m² where it is small.", "We haven't compared a gradient at Pt with measurement, so the known error doesn't cover it."], "caution": "Some of these results are doubtful; see the notes after them.", "values": {"sites": {"Ba1": {"Vzz_1e21_V_per_m2": 5.85, "asymmetry": 0.89, "isotope": "137Ba", "quadrupole_coupling_size_MHz": 33.4, "highest_NQR_line_MHz": 18.8}, "Ba2": {"Vzz_1e21_V_per_m2": 5.01, "asymmetry": 0.08, "isotope": "137Ba", "quadrupole_coupling_size_MHz": 28.6, "highest_NQR_line_MHz": 14.3}, "Ba3": {"Vzz_1e21_V_per_m2": -5.69, "asymmetry": 0.53, "isotope": "137Ba", "quadrupole_coupling_size_MHz": 32.5, "highest_NQR_line_MHz": 17.0}, "Ir": {"Vzz_1e21_V_per_m2": -2.0, "asymmetry": 0.67, "Vzz_axis": "towards a neighbouring Ba", "isotope": "191Ir", "quadrupole_coupling_size_MHz": 39.5, "highest_NQR_line_MHz": 21.2}, "Pt": {"Vzz_1e21_V_per_m2": -5.66, "asymmetry": 0.95}, "Ag": {"Vzz_1e21_V_per_m2": 4.53, "asymmetry": 0.49}}}, "structure": {"cell": {"a": 7.548, "b": 9.355, "c": 7.597, "beta": 90.51}, "sites": [["Ba", "2m", 0.2801, 0, 0.6985], ["Ba", "2n", 0.3022, 0.5, 0.6759], ["Ba", "4o", 0.2138, 0.2309, 0.1921], ["Ir", "1a", 0, 0, 0], ["Pt", "2l", 0.5, 0.2455, 0.5], ["Ag", "1b", 0, 0.5, 0]], "relaxed_in": "r²SCAN", "starting_structure": "a calculated one from the Alexandria database"}, "ground_state": {"method": "r²SCAN", "program": "dft", "energy_above_hull_meV_per_atom": 21, "magnetic_order": "none"}, "notes_on_the_results": {"notes": ["By Löwdin's projections in the DFT code, Ir's d orbitals hold 8.35 electrons, and dxy + dx²−y² − (dxz + dyz)/2 − dz² is 0.00, with z along the axis of Vzz. These counts move charge from anions to cations, so they compare only between sites with like neighbours, and to about 0.03 electron. A positive imbalance makes Vzz more positive, but uneven p orbitals, which aren't counted, often outweigh it.", "The gradient at Pt is what is left of large parts that cancel.", "The gradient at Ir is less sure than the known error says.", "Where the asymmetry is near 1, Vzz's sign and axis say little."]}, "run_times": {"this_property": ["r²SCAN single point with electric field gradients (12 atoms, 360 k-points): 2.1 min on 4 vCPUs (Intel Xeon).", "r²SCAN single point with electric field gradients on a coarser k-mesh as a check (12 atoms, 160 k-points): 64 s on 4 vCPUs (Intel Xeon).", "r²SCAN single point (12 atoms, 160 k-points): 20 s on 16 vCPUs (AMD EPYC).", "Together these used 18 vCPU-minutes."]}}